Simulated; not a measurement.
{"formula": "C26H28CoN4O12", "space_group": "P-1", "property": "orbital make-up of the electronic states", "method": {"name": "r²SCAN+rVV10, with Löwdin's projections of the states", "program": "our DFT code", "known_error": "In our tests on 61 crystals, our DFT code and VASP agreed within 0.05 eV on a centre and 1 point on a share nine times in ten, but another choice of orbitals often changes a share by 10 to 60% of itself, and typically moves a centre by 0.1 eV, or by 0.3 for an early metal's d and 0.7 for a metal's p."}, "notes": ["Our DFT code projects the states on free atoms' orbitals, made orthogonal by Löwdin's method, and our own script averages over energy, so counts and shares are approximate.", "A shell's centre is the mean energy of the middle 80% of its filled states, over all its element's atoms, and its marks are the means around their 10% and 90% points. Its count includes its share of the bonds, so a formally empty shell has one too.", "Energies are from the valence-band top, and states are counted down to −12 eV. A shell may have gaps between its marks, so its centre is a mean and needn't be a level. Weight in a distant band can pull a mark far out, and the centre too.", "The shares of the highest filled and the lowest empty state are means over any states that are degenerate with them. Those within 0.3 eV can differ, since a flatter band nearby can outweigh that state.", "The rest of the states lies in shells that aren't named, such as most elements' outer s, or in no orbital, as between the atoms. Most metals' empty p shells aren't projected on, so their neighbours' counts and shares take in part of that weight.", "The remaining notes are on the crystal's structure and ground state.", "Without a U, the gap in r²SCAN+rVV10 of a compound with moments on an open d shell can be several times too narrow.", "r²SCAN+rVV10 can choose the wrong magnetic order, or give one to a crystal that really has none."], "caution": "Some of these results are doubtful; see the notes after them.", "structure": {"cell": {"a": 6.313, "b": 9.459, "c": 11.977, "alpha": 76.34, "beta": 76.3, "gamma": 89.76}, "sites": [["N", "2i", 0.1058, 0.2177, 0.9559], ["N", "2i", 0.2616, 0.4203, 0.966], ["H", "2i", -0.0048, 0.4802, 0.4076], ["H", "2i", 0.0706, 0.8847, 0.288], ["H", "2i", 0.0944, 0.945, 0.6406], ["H", "2i", 0.127, 0.2785, 0.769], ["H", "2i", 0.1531, 0.2456, 0.1204], ["H", "2i", 0.1912, 0.7196, 0.3409], ["H", "2i", 0.323, 0.5334, 0.7821], ["H", "2i", 0.348, 0.9973, 0.0973], ["H", "2i", 0.3077, 0.4976, 0.1071], ["H", "2i", 0.3536, 0.8862, 0.2856], ["H", "2i", 0.3579, 0.9005, 0.0047], ["H", "2i", 0.331, 0.2497, 0.2739], ["H", "2i", 0.3585, 0.6292, 0.97], ["H", "2i", 0.4925, 0.7085, 0.4113], ["Co", "1a", 0, 0, 0], ["C", "2i", 0.1607, 0.3092, 0.8443], ["C", "2i", 0.1686, 0.2877, 0.0268], ["C", "2i", 0.1921, 0.8369, 0.3342], ["C", "2i", 0.2248, 0.3756, 0.4613], ["C", "2i", 0.2367, 0.8831, 0.6202], ["C", "2i", 0.2582, 0.4356, 0.849], ["C", "2i", 0.2779, 0.8337, 0.5164], ["C", "2i", 0.3314, 0.9044, 0.808], ["C", "2i", 0.3777, 0.854, 0.6951], ["C", "2i", 0.3785, 0.516, 0.012], ["C", "2i", 0.4042, 0.2797, 0.4337], ["C", "2i", 0.4404, 0.227, 0.3322], ["C", "2i", 0.4577, 0.7515, 0.4893], ["O", "2i", 0.1155, 0.4161, 0.3794], ["O", "2i", 0.1601, 0.971, 0.8325], ["O", "2i", 0.134, 0.868, 0.4481], ["O", "2i", 0.1866, 0.4173, 0.5541], ["O", "2i", 0.2635, 0.9274, 0.0747], ["O", "2i", 0.4667, 0.8735, 0.8722]], "relaxed_in": "r²SCAN+rVV10", "starting_structure": "a measured one from the Crystallography Open Database"}, "values": {"filled_shells": {"N 2p": {"electrons_per_atom": 3.3, "centre_eV": -6.02, "lower_mark_eV": -10.9, "upper_mark_eV": -2.7}, "H 1s": {"electrons_per_atom": 0.6, "centre_eV": -7.17, "lower_mark_eV": -10.5, "upper_mark_eV": -4.5}, "Co 3d": {"electrons_per_atom": 7.2, "centre_eV": -1.75, "lower_mark_eV": -5.0, "upper_mark_eV": 0.0}, "C 2p": {"electrons_per_atom": 2.5, "centre_eV": -6.22, "lower_mark_eV": -10.0, "upper_mark_eV": -2.1}, "O 2p": {"electrons_per_atom": 4.6, "centre_eV": -5.19, "lower_mark_eV": -9.0, "upper_mark_eV": -2.3}}, "shares_within_0.3_eV_of_the_valence_band_top_percent": {"Co 3d": 91, "O 2p": 4, "C 2p": 3, "N 2p": 1, "the rest": 1}, "shares_within_0.3_eV_of_the_conduction_band_bottom_percent": {"C 2p": 64, "Co 3d": 18, "O 2p": 14, "the rest": 4}, "shares_of_the_highest_filled_state_percent": {"Co 3d": 90, "O 2p": 5, "C 2p": 3, "N 2p": 1, "the rest": 1}, "shares_of_the_lowest_empty_state_percent": {"C 2p": 53, "Co 3d": 31, "O 2p": 11, "H 1s": 1, "the rest": 4}, "other_spins_edge_below_the_valence_band_top_eV": 0.36, "other_spins_edge_above_the_conduction_band_bottom_eV": 0.03, "top_and_bottom_have_opposite_spins": false}, "ground_state": {"method": "r²SCAN+rVV10", "program": "our DFT code", "energy_above_hull_meV_per_atom": 190, "magnetic_order": "ferromagnetic", "kind_of_order_is_decided_in_this_method": false}, "notes_on_the_results": {"notes": ["What a shell has below the lowest energy that is counted, as in the 2s bands of N, O and F, is left out, so its count can be short. That limit may run through a band here, so the marks and centres of N 2p and H 1s may depend on it.", "The remaining notes are on the crystal's structure and ground state.", "Its volume ends 6% smaller than in the measured structure from which it began. The calculation leaves out thermal and zero-point expansion.", "The magnetic order is undecided, since the lowest states are too close to rank with confidence."]}, "run_times": {"this_property": ["Our DFT code, r²SCAN+rVV10 single point with density of states (71 atoms, 36 k-points, 270-point k-mesh for the density of states, spin-polarised): 12 min on 16 vCPUs (AMD EPYC)."]}}